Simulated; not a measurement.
{"formula": "CsMgNpF6", "space_group": "Imma", "property": "electric field gradients and quadrupole couplings", "method": {"name": "r²SCAN+U (U = 1 eV on Np)", "program": "dft", "known_error": "In our tests on 74 crystals, none a known magnet or with a U, 83 quadrupole couplings lay typically 10% from the measured ones, but small ones can be far off, and in four salts with nearly degenerate d orbitals Fe's Mössbauer splittings were mostly 1.6 to 3 times too large."}, "notes": ["The gradients are for atoms at rest. Vzz is the tensor's principal value of largest size. A coupling is the size of eQVzz/h, for the isotope's tabulated quadrupole moment Q (Stone, IAEA, INDC(NDS)-0833, 2021). A site's number counts its element's sites in the structure's order.", "Spin–orbit coupling is left out, which can move the gradients at and beside Np. In our tests it moved some heavy elements' by next to nothing, and Bi's in Bi₂Se₃ by over half.", "The gradients are those of the magnetic state, whose order, uneven filling of the orbitals or slight distortion can give a site a gradient or an asymmetry that the structure's symmetry forbids. Where it makes a site's atoms differ, the largest is given. An NQR line leaves out the hyperfine field of that order, which would split it.", "The remaining notes are on the crystal's structure and ground state.", "The ground state's moments on neptunium are the spins alone, without the orbital moments that spin–orbit coupling brings. The real moments on neptunium, and their order, may be quite different, or they may vanish.", "With spin–orbit coupling a gap in r²SCAN+U is usually too narrow, so it needn't be nearer the real one than the gap without.", "r²SCAN+U can choose the wrong magnetic order, or give one to a crystal that really has none."], "caution": "Some of these results are doubtful; see the notes after them.", "values": {"sites": {"Cs": {"Vzz_1e21_V_per_m2": 6.05, "asymmetry": 0.92, "isotope": "133Cs", "quadrupole_coupling_size_MHz": 0.502, "highest_NQR_line_MHz": 0.098}, "Mg": {"Vzz_1e21_V_per_m2": 1.58, "asymmetry": 0.24, "Vzz_axis": "at 48° to its shortest bond (to F)", "isotope": "25Mg", "quadrupole_coupling_size_MHz": 7.61, "highest_NQR_line_MHz": 2.26}, "Np": {"Vzz_1e21_V_per_m2": null}, "F1": {"Vzz_1e21_V_per_m2": 2.21, "asymmetry": 0.31}, "F2": {"Vzz_1e21_V_per_m2": 1.12, "asymmetry": 0.07}, "F3": {"Vzz_1e21_V_per_m2": 3.73, "asymmetry": 0.32}}}, "structure": {"cell": {"a": 7.428, "b": 8.056, "c": 10.237}, "sites": [["Cs", "4e", 0, 0.25, 0.5885], ["Mg", "4c", 0.25, 0.25, 0.25], ["Np", "4a", 0, 0, 0], ["F", "4e", 0, 0.25, 0.1801], ["F", "4e", 0, 0.25, 0.8826], ["F", "16j", 0.2333, 0.0716, 0.3834]], "relaxed_in": "r²SCAN+U (U = 1 eV on Np)", "starting_structure": "a calculated one from the Alexandria database"}, "ground_state": {"method": "r²SCAN+U", "program": "dft", "energy_above_hull_meV_per_atom": 69, "magnetic_order": "antiferromagnetic"}, "notes_on_the_results": {"notes": ["In 10²¹ V/m², Vzz comes out as −37.5 (asymmetry 0.68) at Np. That isn't given as a value, since the f shell may be partly filled, and this calculation can't be relied on for which of its orbitals are filled.", "Where the asymmetry is near 1, Vzz's sign and axis say little.", "The remaining notes are on the crystal's structure and ground state.", "The electrons with a U may settle in several states, and this is the lowest that a search found in this cell."]}, "run_times": {"this_property": ["r²SCAN+U single point with electric field gradients (18 atoms, 5×5×5 k-mesh, spin-polarised): 54 s on 16 vCPUs (Intel Xeon)."]}}